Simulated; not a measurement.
{"material": "amorphous Hf₀.₈Sc₀.₂O₁.₉ on 4H-SiC", "family": "amorphous insulators on GaN and silicon carbide", "design": {"channel": "4H-SiC", "host": "Hf", "guest": "Sc", "share": 0.2, "nitrogen": 0}, "what": "one periodic stack of amorphous Hf₀.₈Sc₀.₂O₁.₉ and 4H-SiC(0001), with two interfaces", "formula": "Hf24Sc6C120H24O69Si120", "method": "Quenched from the melt with the learned potential PET-MAD, and partly relaxed in r²SCAN with the channel's inner planes held. The barriers use this stack's line-up, HSE06 edges for the channel, and dielectric-dependent PBE0 edges for the vibrating glass. The channel is two mirrored halves, whose backs are capped with hydrogen and face each other across a gap.", "check_against_measurements": {"summary": "Barriers for holes were compared with 18 photoemission values from three groups, mostly of simple oxides on GaN. A change of insulator within one group's values was 0.63 eV off, against 1.03 eV for predicting no change, but among the metal oxides alone it was hardly better than predicting no change. Barriers for electrons failed the same check (1.6 eV off, no better than no change), and oxynitrides, the interface's own dipole and the other properties are unchecked.", "properties": {"barrier for holes": {"bar": "missed, with an error in a change of 0.63 eV, where 0.5 was allowed and predicting no change gives 1.03", "least_change_taken_as_resolved": "0.65 eV"}}, "failed": {"barrier for electrons": "an error in a change of 1.63 eV, against a bar of 0.50 and 1.60 for predicting no change"}}, "known_limit": "Against 12 measured cases on GaN and SiC, ten of this method's conduction edges were within about 0.8 eV, as often high as low. MgO's was about 3 eV too low, and that of an oxide of Al and Ti 1.5 eV too high. So a change in the barrier for electrons between insulators was no better than predicting none.", "caveats": ["By our own rule, a cell is partly crystallised if its cations' strongest Bragg peak is over half a perfect crystal's. Glassy ones have 0.15 to 0.4 of it, and some lie between.", "The hybrid's gaps of these glasses can miss those of real films by about 2 eV either way. Silica's is 9.9 eV against a measured 8.9 (Afanas'ev and Stesmans, 2000), and MgO's barriers on GaN are 2.3 eV for holes and 0.1 for electrons, against a measured 1.2 and 2.8 (Supardan and colleagues, 2019)."], "against_photoemission": "This very pair wasn't compared. In the check's HfO₂ on 4H-SiC, the insulator's conduction edge over the channel's valence edge is 0.23 eV above one group's measured value, and the barrier for holes is 0.57 eV above one group's measured value. This design may miss by another amount.", "quench_ps": 13.8, "partly_crystallised": false, "strongest_bragg_peak_of_the_cations": 0.365, "barriers_ev": {"electrons": 0.772, "holes": 2.32}, "r2scan_gap_at_one_k_point_ev": 2.415, "largest_force_left_ev_angstrom": 0.083, "structure_from_learned_potential": {"lattice_angstrom": [[9.228, 5.328, 0.0], [-9.228, 5.328, 0.0], [0.0, 0.0, 43.665]], "sites_fractional": [["Si", 0.006, 0.5035, 0.6282], ["Si", 0.1702, 0.8356, 0.6277], ["Si", 0.0048, 0.0074, 0.6281], ["Si", 0.1722, 0.3396, 0.6272], ["Si", 0.3373, 0.6731, 0.6275], ["Si", 0.3372, 0.1673, 0.6262], ["Si", 0.5085, 0.5064, 0.628], ["Si", 0.6716, 0.8342, 0.6281], ["Si", 0.5043, 0.0049, 0.6275], ["Si", 0.6725, 0.3387, 0.6268], ["Si", 0.8374, 0.6697, 0.6283], ["Si", 0.8362, 0.1703, 0.6268], ["C", 0.1694, 0.6693, 0.613], ["C", 0.3371, 0.0018, 0.6126], ["C", 0.1718, 0.1724, 0.6133], ["C", 0.3388, 0.5044, 0.6138], ["C", 0.5057, 0.8383, 0.6139], ["C", 0.5033, 0.3369, 0.6137], ["C", 0.6714, 0.6697, 0.6128], ["C", 0.8361, 0.0029, 0.6134], ["C", 0.6702, 0.17, 0.6127], ["C", 0.8397, 0.5045, 0.6135], ["C", 0.0035, 0.8384, 0.6142], ["C", 0.0043, 0.3358, 0.6135], ["Si", 0.1667, 0.667, 0.57], ["Si", 0.3339, 0.0, 0.5697], ["Si", 0.1673, 0.1676, 0.5699], ["Si", 0.3342, 0.5006, 0.5701], ["Si", 0.5011, 0.8343, 0.5703], ["Si", 0.5005, 0.3342, 0.57], ["Si", 0.6673, 0.6672, 0.5699], ["Si", 0.8334, 0.0001, 0.5701], ["Si", 0.6671, 0.1669, 0.5697], ["Si", 0.8347, 0.5011, 0.5702], ["Si", 0.0003, 0.8341, 0.5705], ["Si", 0.0007, 0.3337, 0.5699], ["C", 0.1667, 0.5, 0.5556], ["C", 0.3333, 0.8333, 0.5556], ["C", 0.1667, 1.0, 0.5556], ["C", 0.3333, 0.3333, 0.5556], ["C", 0.5, 0.6667, 0.5556], ["C", 0.5, 0.1667, 0.5556], ["C", 0.6667, 0.5, 0.5556], ["C", 0.8333, 0.8333, 0.5556], ["C", 0.6667, 1.0, 0.5556], ["C", 0.8333, 0.3333, 0.5556], ["C", 0.0, 0.6667, 0.5556], ["C", 0.0, 0.1667, 0.5556], ["Si", 0.1667, 0.5, 0.5123], ["Si", 0.3333, 0.8333, 0.5123], ["Si", 0.1667, 1.0, 0.5123], ["Si", 0.3333, 0.3333, 0.5123], ["Si", 0.5, 0.6667, 0.5123], ["Si", 0.5, 0.1667, 0.5123], ["Si", 0.6667, 0.5, 0.5123], ["Si", 0.8333, 0.8333, 0.5123], ["Si", 0.6667, 1.0, 0.5123], ["Si", 0.8333, 0.3333, 0.5123], ["Si", 0.0, 0.6667, 0.5123], ["Si", 0.0, 0.1667, 0.5123], ["C", 0.1667, 0.6667, 0.4978], ["C", 0.3333, 0.0, 0.4978], ["C", 0.1667, 0.1667, 0.4978], ["C", 0.3333, 0.5, 0.4978], ["C", 0.5, 0.8333, 0.4978], ["C", 0.5, 0.3333, 0.4978], ["C", 0.6667, 0.6667, 0.4978], ["C", 0.8333, 0.0, 0.4978], ["C", 0.6667, 0.1667, 0.4978], ["C", 0.8333, 0.5, 0.4978], ["C", 0.0, 0.8333, 0.4978], ["C", 0.0, 0.3333, 0.4978], ["Si", 0.1667, 0.6667, 0.4546], ["Si", 0.3333, 0.0, 0.4546], ["Si", 0.1667, 0.1667, 0.4546], ["Si", 0.3333, 0.5, 0.4546], ["Si", 0.5, 0.8333, 0.4546], ["Si", 0.5, 0.3333, 0.4546], ["Si", 0.6667, 0.6667, 0.4546], ["Si", 0.8333, 0.0, 0.4546], ["Si", 0.6667, 0.1667, 0.4546], ["Si", 0.8333, 0.5, 0.4546], ["Si", 0.0, 0.8333, 0.4546], ["Si", 0.0, 0.3333, 0.4546], ["C", 1.0, 0.5, 0.4403], ["C", 0.1667, 0.8333, 0.4403], ["C", 0.0, 0.0, 0.4403], ["C", 0.1667, 0.3333, 0.4403], ["C", 0.3333, 0.6667, 0.4403], ["C", 0.3333, 0.1667, 0.4403], ["C", 0.5, 0.5, 0.4403], ["C", 0.6667, 0.8333, 0.4403], ["C", 0.5, 1.0, 0.4403], ["C", 0.6667, 0.3333, 0.4403], ["C", 0.8333, 0.6667, 0.4403], ["C", 0.8333, 0.1667, 0.4403], ["Si", 1.0, 0.5, 0.3969], ["Si", 0.1667, 0.8333, 0.3969], ["Si", 0.0, 0.0, 0.3969], ["Si", 0.1667, 0.3333, 0.3969], ["Si", 0.3333, 0.6667, 0.3969], ["Si", 0.3333, 0.1667, 0.3969], ["Si", 0.5, 0.5, 0.3969], ["Si", 0.6667, 0.8333, 0.3969], ["Si", 0.5, 1.0, 0.3969], ["Si", 0.6667, 0.3333, 0.3969], ["Si", 0.8333, 0.6667, 0.3969], ["Si", 0.8333, 0.1667, 0.3969], ["C", 0.1667, 0.6667, 0.3825], ["C", 0.3333, 0.0, 0.3825], ["C", 0.1667, 0.1667, 0.3825], ["C", 0.3333, 0.5, 0.3825], ["C", 0.5, 0.8333, 0.3825], ["C", 0.5, 0.3333, 0.3825], ["C", 0.6667, 0.6667, 0.3825], ["C", 0.8333, 0.0, 0.3825], ["C", 0.6667, 0.1667, 0.3825], ["C", 0.8333, 0.5, 0.3825], ["C", 0.0, 0.8333, 0.3825], ["C", 0.0, 0.3333, 0.3825], ["H", 0.1667, 0.6667, 0.358], ["H", 0.3333, 0.0, 0.358], ["H", 0.1667, 0.1667, 0.358], ["H", 0.3333, 0.5, 0.358], ["H", 0.5, 0.8333, 0.358], ["H", 0.5, 0.3333, 0.358], ["H", 0.6667, 0.6667, 0.358], ["H", 0.8333, 0.0, 0.358], ["H", 0.6667, 0.1667, 0.358], ["H", 0.8333, 0.5, 0.358], ["H", 0.0, 0.8333, 0.358], ["H", 0.0, 0.3333, 0.358], ["Si", 0.995, 0.4991, 0.9993], ["Si", 0.1628, 0.8348, 0.0014], ["Si", 0.994, 0.0038, 0.9979], ["Si", 0.164, 0.3365, 1.0], ["Si", 0.3298, 0.6704, 0.0004], ["Si", 0.3279, 0.1692, 0.0012], ["Si", 0.4944, 0.5009, 0.9995], ["Si", 0.6636, 0.838, 0.9984], ["Si", 0.4919, 0.0019, 0.9984], ["Si", 0.6658, 0.3364, 0.9989], ["Si", 0.828, 0.6684, 0.9987], ["Si", 0.8313, 0.1683, 0.9999], ["C", 0.1601, 0.6659, 0.0147], ["C", 0.3289, 0.0028, 0.0151], ["C", 0.1616, 0.1681, 0.0143], ["C", 0.331, 0.5023, 0.0144], ["C", 0.4979, 0.838, 0.0136], ["C", 0.4987, 0.3353, 0.0136], ["C", 0.6617, 0.6687, 0.0132], ["C", 0.8297, 0.0023, 0.0143], ["C", 0.6634, 0.1686, 0.0129], ["C", 0.8305, 0.502, 0.0137], ["C", 0.9946, 0.8358, 0.0131], ["C", 0.9967, 0.3349, 0.014], ["Si", 0.1651, 0.666, 0.0577], ["Si", 0.3328, 0.0004, 0.0579], ["Si", 0.1653, 0.1664, 0.0575], ["Si", 0.3333, 0.5004, 0.0576], ["Si", 0.5001, 0.8345, 0.0571], ["Si", 0.5002, 0.3338, 0.0575], ["Si", 0.6657, 0.6672, 0.057], ["Si", 0.8328, 0.0004, 0.0574], ["Si", 0.666, 0.1668, 0.057], ["Si", 0.8331, 0.5004, 0.0573], ["Si", 0.9987, 0.8339, 0.057], ["Si", 0.9995, 0.3337, 0.0575], ["C", 0.1667, 0.5, 0.072], ["C", 0.3333, 0.8333, 0.072], ["C", 0.1667, 1.0, 0.072], ["C", 0.3333, 0.3333, 0.072], ["C", 0.5, 0.6667, 0.072], ["C", 0.5, 0.1667, 0.072], ["C", 0.6667, 0.5, 0.072], ["C", 0.8333, 0.8333, 0.072], ["C", 0.6667, 1.0, 0.072], ["C", 0.8333, 0.3333, 0.072], ["C", 0.0, 0.6667, 0.072], ["C", 0.0, 0.1667, 0.072], ["Si", 0.1667, 0.5, 0.1153], ["Si", 0.3333, 0.8333, 0.1153], ["Si", 0.1667, 1.0, 0.1153], ["Si", 0.3333, 0.3333, 0.1153], ["Si", 0.5, 0.6667, 0.1153], ["Si", 0.5, 0.1667, 0.1153], ["Si", 0.6667, 0.5, 0.1153], ["Si", 0.8333, 0.8333, 0.1153], ["Si", 0.6667, 1.0, 0.1153], ["Si", 0.8333, 0.3333, 0.1153], ["Si", 0.0, 0.6667, 0.1153], ["Si", 0.0, 0.1667, 0.1153], ["C", 0.1667, 0.6667, 0.1298], ["C", 0.3333, 0.0, 0.1298], ["C", 0.1667, 0.1667, 0.1298], ["C", 0.3333, 0.5, 0.1298], ["C", 0.5, 0.8333, 0.1298], ["C", 0.5, 0.3333, 0.1298], ["C", 0.6667, 0.6667, 0.1298], ["C", 0.8333, 0.0, 0.1298], ["C", 0.6667, 0.1667, 0.1298], ["C", 0.8333, 0.5, 0.1298], ["C", 0.0, 0.8333, 0.1298], ["C", 0.0, 0.3333, 0.1298], ["Si", 0.1667, 0.6667, 0.173], ["Si", 0.3333, 0.0, 0.173], ["Si", 0.1667, 0.1667, 0.173], ["Si", 0.3333, 0.5, 0.173], ["Si", 0.5, 0.8333, 0.173], ["Si", 0.5, 0.3333, 0.173], ["Si", 0.6667, 0.6667, 0.173], ["Si", 0.8333, 0.0, 0.173], ["Si", 0.6667, 0.1667, 0.173], ["Si", 0.8333, 0.5, 0.173], ["Si", 0.0, 0.8333, 0.173], ["Si", 0.0, 0.3333, 0.173], ["C", 1.0, 0.5, 0.1873], ["C", 0.1667, 0.8333, 0.1873], ["C", 0.0, 0.0, 0.1873], ["C", 0.1667, 0.3333, 0.1873], ["C", 0.3333, 0.6667, 0.1873], ["C", 0.3333, 0.1667, 0.1873], ["C", 0.5, 0.5, 0.1873], ["C", 0.6667, 0.8333, 0.1873], ["C", 0.5, 1.0, 0.1873], ["C", 0.6667, 0.3333, 0.1873], ["C", 0.8333, 0.6667, 0.1873], ["C", 0.8333, 0.1667, 0.1873], ["Si", 1.0, 0.5, 0.2306], ["Si", 0.1667, 0.8333, 0.2306], ["Si", 0.0, 0.0, 0.2306], ["Si", 0.1667, 0.3333, 0.2306], ["Si", 0.3333, 0.6667, 0.2306], ["Si", 0.3333, 0.1667, 0.2306], ["Si", 0.5, 0.5, 0.2306], ["Si", 0.6667, 0.8333, 0.2306], ["Si", 0.5, 1.0, 0.2306], ["Si", 0.6667, 0.3333, 0.2306], ["Si", 0.8333, 0.6667, 0.2306], ["Si", 0.8333, 0.1667, 0.2306], ["C", 0.1667, 0.6667, 0.2451], ["C", 0.3333, 0.0, 0.2451], ["C", 0.1667, 0.1667, 0.2451], ["C", 0.3333, 0.5, 0.2451], ["C", 0.5, 0.8333, 0.2451], ["C", 0.5, 0.3333, 0.2451], ["C", 0.6667, 0.6667, 0.2451], ["C", 0.8333, 0.0, 0.2451], ["C", 0.6667, 0.1667, 0.2451], ["C", 0.8333, 0.5, 0.2451], ["C", 0.0, 0.8333, 0.2451], ["C", 0.0, 0.3333, 0.2451], ["H", 0.1667, 0.6667, 0.2696], ["H", 0.3333, 0.0, 0.2696], ["H", 0.1667, 0.1667, 0.2696], ["H", 0.3333, 0.5, 0.2696], ["H", 0.5, 0.8333, 0.2696], ["H", 0.5, 0.3333, 0.2696], ["H", 0.6667, 0.6667, 0.2696], ["H", 0.8333, 0.0, 0.2696], ["H", 0.6667, 0.1667, 0.2696], ["H", 0.8333, 0.5, 0.2696], ["H", 0.0, 0.8333, 0.2696], ["H", 0.0, 0.3333, 0.2696], ["Hf", 0.3922, 0.6007, 0.7606], ["O", 0.2794, 0.1492, 0.9057], ["Hf", 0.826, 0.3219, 0.9299], ["O", 0.3638, 0.8357, 0.8684], ["O", 0.8282, 0.6642, 0.6653], ["O", 0.1533, 0.3047, 0.8976], ["Hf", 0.8022, 0.1862, 0.7579], ["O", 0.5123, 0.7771, 0.7859], ["O", 0.5483, 0.146, 0.8498], ["O", 0.3489, 0.2741, 0.8433], ["O", 0.6915, 0.2948, 0.7648], ["O", 0.492, 0.1629, 0.7176], ["O", 0.7656, 0.1392, 0.9057], ["O", 0.8344, 0.1738, 0.9614], ["O", 0.8585, 0.4207, 0.8266], ["Hf", 0.006, 0.0034, 0.7472], ["O", 0.4577, 0.2257, 0.7901], ["O", 0.3623, 0.5682, 0.8457], ["O", 0.5223, 0.6628, 0.722], ["O", 0.6753, 0.3361, 0.6637], ["Sc", 0.3743, 0.5509, 0.6906], ["O", 0.4861, 0.4826, 0.9611], ["O", 0.8527, 0.3307, 0.7173], ["O", 0.9805, 0.0126, 0.9607], ["O", 0.7208, 0.1159, 0.8004], ["Sc", 0.081, 0.1364, 0.866], ["O", 0.8446, 0.0068, 0.7693], ["Hf", 0.3104, 0.007, 0.9351], ["O", 0.4723, 0.0802, 0.9041], ["O", 0.0212, 0.1698, 0.7182], ["Hf", 0.4924, 0.4987, 0.8289], ["O", 0.6665, 0.8682, 0.8948], ["O", 0.9966, 0.3336, 0.7707], ["O", 0.0744, 0.3157, 0.8396], ["O", 0.8089, 0.6535, 0.9615], ["O", 0.9652, 0.4598, 0.8948], ["Hf", 0.8317, 0.5124, 0.8667], ["O", 0.175, 0.0211, 0.718], ["Sc", 0.825, 0.0, 0.6913], ["O", 0.7052, 0.0523, 0.7195], ["O", 0.3203, 0.6746, 0.9641], ["O", 0.1743, 0.8299, 0.9079], ["O", 0.0119, 0.037, 0.6651], ["O", 0.357, 0.3396, 0.7212], ["O", 0.1808, 0.3498, 0.6671], ["O", 0.1381, 0.6174, 0.8438], ["O", 0.832, 0.1721, 0.6651], ["O", 0.6283, 0.4282, 0.8461], ["Hf", 0.1731, 0.4825, 0.8759], ["O", 0.1305, 0.0371, 0.783], ["O", 0.1829, 0.8421, 0.6646], ["Hf", 0.0461, 0.436, 0.8099], ["O", 0.7599, 0.637, 0.8965], ["O", 0.671, 0.5042, 0.7276], ["Hf", 0.2056, 0.194, 0.6944], ["O", 0.3418, 0.6761, 0.6643], ["Hf", 0.2928, 0.3181, 0.9318], ["Hf", 0.0413, 0.3916, 0.7], ["O", 0.1633, 0.0052, 0.8521], ["Hf", 0.1635, 0.8214, 0.8626], ["O", 0.4715, 0.0109, 0.9617], ["Hf", 0.6581, 0.5125, 0.933], ["Hf", 0.7232, 0.9216, 0.8083], ["Hf", 0.2821, 0.0805, 0.8129], ["O", 0.2678, 0.6082, 0.9084], ["Hf", 0.4742, 0.2503, 0.8793], ["O", 0.9463, 0.9862, 0.8972], ["O", 0.5214, 0.5223, 0.6658], ["Hf", 0.3665, 0.7546, 0.8246], ["O", 0.6759, 0.8537, 0.961], ["O", 0.5059, 0.0208, 0.6657], ["O", 0.8534, 0.8501, 0.719], ["O", 0.9862, 0.4876, 0.9604], ["O", 0.3263, 0.1526, 0.6643], ["O", 0.2829, 0.8921, 0.8163], ["Sc", 0.1669, 0.6602, 0.9381], ["O", 0.2221, 0.5203, 0.7234], ["Sc", 0.6544, 0.2603, 0.8118], ["Hf", 0.7014, 0.6575, 0.6993], ["O", 0.6921, 0.3696, 0.9025], ["Hf", 0.5699, 0.9897, 0.8791], ["Sc", 0.3195, 0.9836, 0.6919], ["Hf", 0.6668, 0.1931, 0.6934], ["O", 0.1705, 0.8368, 0.9639], ["O", 0.6851, 0.8312, 0.6659], ["O", 0.2382, 0.5933, 0.79], ["O", 0.9443, 0.7209, 0.8552], ["O", 0.1692, 0.3387, 0.9629], ["O", 0.8846, 0.9845, 0.8388], ["Hf", 0.5225, 0.3247, 0.7473], ["O", 0.6798, 0.3494, 0.9599], ["O", 0.32, 0.1731, 0.9628], ["O", 0.4745, 0.4203, 0.9045], ["Hf", 0.7981, 0.8143, 0.8708], ["O", 0.4587, 0.4814, 0.7829], ["Hf", 0.8191, 0.9995, 0.9322], ["O", 0.5751, 0.9089, 0.8375], ["O", 0.6674, 0.7097, 0.8317], ["O", 0.0187, 0.494, 0.6654]]}, "structure_after_r2scan": {"lattice_angstrom": [[9.228, 5.328, 0.0], [-9.228, 5.328, 0.0], [0.0, 0.0, 43.665]], "sites_fractional": [["Si", 0.0054, 0.5016, 0.6284], ["Si", 0.1691, 0.8335, 0.6279], ["Si", 0.005, 0.0049, 0.6285], ["Si", 0.1723, 0.3366, 0.6273], ["Si", 0.3366, 0.6728, 0.6275], ["Si", 0.3367, 0.1658, 0.6268], ["Si", 0.5075, 0.5039, 0.6281], ["Si", 0.6704, 0.8314, 0.6281], ["Si", 0.5041, 0.0028, 0.6275], ["Si", 0.6724, 0.3364, 0.6274], ["Si", 0.8363, 0.6668, 0.6285], ["Si", 0.8374, 0.1688, 0.6273], ["C", 0.1685, 0.6677, 0.6131], ["C", 0.3367, 0.0005, 0.6129], ["C", 0.1717, 0.17, 0.6134], ["C", 0.3382, 0.5033, 0.6141], ["C", 0.5054, 0.8367, 0.6138], ["C", 0.5033, 0.3349, 0.614], ["C", 0.6706, 0.6673, 0.6129], ["C", 0.8361, 0.0011, 0.6139], ["C", 0.6709, 0.1685, 0.6132], ["C", 0.839, 0.5021, 0.6137], ["C", 0.0026, 0.836, 0.6144], ["C", 0.0046, 0.3343, 0.6137], ["Si", 0.1665, 0.6667, 0.5701], ["Si", 0.3339, 0.9999, 0.5699], ["Si", 0.1673, 0.1672, 0.57], ["Si", 0.3342, 0.5004, 0.5702], ["Si", 0.5011, 0.8341, 0.5702], ["Si", 0.5005, 0.3337, 0.5702], ["Si", 0.6672, 0.6667, 0.57], ["Si", 0.8334, 0.9998, 0.5703], ["Si", 0.6673, 0.1666, 0.5699], ["Si", 0.8346, 0.5006, 0.5703], ["Si", 0.0001, 0.8336, 0.5706], ["Si", 0.0007, 0.3334, 0.57], ["C", 0.1667, 0.5, 0.5556], ["C", 0.3333, 0.8333, 0.5556], ["C", 0.1667, 1.0, 0.5556], ["C", 0.3333, 0.3333, 0.5556], ["C", 0.5, 0.6667, 0.5556], ["C", 0.5, 0.1667, 0.5556], ["C", 0.6667, 0.5, 0.5556], ["C", 0.8333, 0.8333, 0.5556], ["C", 0.6667, 1.0, 0.5556], ["C", 0.8333, 0.3333, 0.5556], ["C", 0.0, 0.6667, 0.5556], ["C", 0.0, 0.1667, 0.5556], ["Si", 0.1667, 0.5, 0.5123], ["Si", 0.3333, 0.8333, 0.5123], ["Si", 0.1667, 1.0, 0.5123], ["Si", 0.3333, 0.3333, 0.5123], ["Si", 0.5, 0.6667, 0.5123], ["Si", 0.5, 0.1667, 0.5123], ["Si", 0.6667, 0.5, 0.5123], ["Si", 0.8333, 0.8333, 0.5123], ["Si", 0.6667, 1.0, 0.5123], ["Si", 0.8333, 0.3333, 0.5123], ["Si", 0.0, 0.6667, 0.5123], ["Si", 0.0, 0.1667, 0.5123], ["C", 0.1667, 0.6667, 0.4978], ["C", 0.3333, 0.0, 0.4978], ["C", 0.1667, 0.1667, 0.4978], ["C", 0.3333, 0.5, 0.4978], ["C", 0.5, 0.8333, 0.4978], ["C", 0.5, 0.3333, 0.4978], ["C", 0.6667, 0.6667, 0.4978], ["C", 0.8333, 0.0, 0.4978], ["C", 0.6667, 0.1667, 0.4978], ["C", 0.8333, 0.5, 0.4978], ["C", 0.0, 0.8333, 0.4978], ["C", 0.0, 0.3333, 0.4978], ["Si", 0.1667, 0.6667, 0.4546], ["Si", 0.3333, 0.0, 0.4546], ["Si", 0.1667, 0.1667, 0.4546], ["Si", 0.3333, 0.5, 0.4546], ["Si", 0.5, 0.8333, 0.4546], ["Si", 0.5, 0.3333, 0.4546], ["Si", 0.6667, 0.6667, 0.4546], ["Si", 0.8333, 0.0, 0.4546], ["Si", 0.6667, 0.1667, 0.4546], ["Si", 0.8333, 0.5, 0.4546], ["Si", 0.0, 0.8333, 0.4546], ["Si", 0.0, 0.3333, 0.4546], ["C", 1.0, 0.5, 0.4403], ["C", 0.1667, 0.8333, 0.4403], ["C", 0.0, 0.0, 0.4403], ["C", 0.1667, 0.3333, 0.4403], ["C", 0.3333, 0.6667, 0.4403], ["C", 0.3333, 0.1667, 0.4403], ["C", 0.5, 0.5, 0.4403], ["C", 0.6667, 0.8333, 0.4403], ["C", 0.5, 1.0, 0.4403], ["C", 0.6667, 0.3333, 0.4403], ["C", 0.8333, 0.6667, 0.4403], ["C", 0.8333, 0.1667, 0.4403], ["Si", 1.0, 0.5, 0.3969], ["Si", 0.1667, 0.8333, 0.3969], ["Si", 0.0, 0.0, 0.3969], ["Si", 0.1667, 0.3333, 0.3969], ["Si", 0.3333, 0.6667, 0.3969], ["Si", 0.3333, 0.1667, 0.3969], ["Si", 0.5, 0.5, 0.3969], ["Si", 0.6667, 0.8333, 0.3969], ["Si", 0.5, 1.0, 0.3969], ["Si", 0.6667, 0.3333, 0.3969], ["Si", 0.8333, 0.6667, 0.3969], ["Si", 0.8333, 0.1667, 0.3969], ["C", 0.1667, 0.6667, 0.3825], ["C", 0.3333, 0.0, 0.3825], ["C", 0.1667, 0.1667, 0.3825], ["C", 0.3333, 0.5, 0.3825], ["C", 0.5, 0.8333, 0.3825], ["C", 0.5, 0.3333, 0.3825], ["C", 0.6667, 0.6667, 0.3825], ["C", 0.8333, 0.0, 0.3825], ["C", 0.6667, 0.1667, 0.3825], ["C", 0.8333, 0.5, 0.3825], ["C", 0.0, 0.8333, 0.3825], ["C", 0.0, 0.3333, 0.3825], ["H", 0.1667, 0.6667, 0.358], ["H", 0.3333, 0.0, 0.358], ["H", 0.1667, 0.1667, 0.358], ["H", 0.3333, 0.5, 0.358], ["H", 0.5, 0.8333, 0.358], ["H", 0.5, 0.3333, 0.358], ["H", 0.6667, 0.6667, 0.358], ["H", 0.8333, 0.0, 0.358], ["H", 0.6667, 0.1667, 0.358], ["H", 0.8333, 0.5, 0.358], ["H", 0.0, 0.8333, 0.358], ["H", 0.0, 0.3333, 0.358], ["Si", 0.9951, 0.4945, 0.9997], ["Si", 0.1608, 0.828, 0.0011], ["Si", 0.994, 0.999, 0.9985], ["Si", 0.1631, 0.3308, 0.0007], ["Si", 0.3309, 0.6672, 0.0006], ["Si", 0.3266, 0.1643, 0.0006], ["Si", 0.4937, 0.4963, 0.9992], ["Si", 0.663, 0.8337, 0.999], ["Si", 0.4905, 0.9978, 0.9988], ["Si", 0.666, 0.3313, 0.9997], ["Si", 0.8258, 0.6626, 0.9986], ["Si", 0.8308, 0.1627, 0.0006], ["C", 0.1607, 0.6615, 0.0147], ["C", 0.3267, 0.998, 0.0149], ["C", 0.1615, 0.1638, 0.0146], ["C", 0.3306, 0.4987, 0.0143], ["C", 0.4977, 0.8346, 0.0138], ["C", 0.4981, 0.331, 0.0134], ["C", 0.6607, 0.6646, 0.0132], ["C", 0.8295, 0.9977, 0.0146], ["C", 0.6629, 0.1638, 0.0132], ["C", 0.8307, 0.4984, 0.0138], ["C", 0.9936, 0.8305, 0.013], ["C", 0.9961, 0.3304, 0.0144], ["Si", 0.1652, 0.6652, 0.0577], ["Si", 0.3321, 0.9996, 0.0577], ["Si", 0.1653, 0.1655, 0.0576], ["Si", 0.3334, 0.5, 0.0575], ["Si", 0.5, 0.834, 0.0572], ["Si", 0.4999, 0.3329, 0.0573], ["Si", 0.6653, 0.6663, 0.057], ["Si", 0.8328, 0.9996, 0.0575], ["Si", 0.6658, 0.1659, 0.0572], ["Si", 0.8332, 0.5, 0.0573], ["Si", 0.9985, 0.8329, 0.0569], ["Si", 0.9994, 0.3329, 0.0576], ["C", 0.1667, 0.5, 0.072], ["C", 0.3333, 0.8333, 0.072], ["C", 0.1667, 1.0, 0.072], ["C", 0.3333, 0.3333, 0.072], ["C", 0.5, 0.6667, 0.072], ["C", 0.5, 0.1667, 0.072], ["C", 0.6667, 0.5, 0.072], ["C", 0.8333, 0.8333, 0.072], ["C", 0.6667, 1.0, 0.072], ["C", 0.8333, 0.3333, 0.072], ["C", 0.0, 0.6667, 0.072], ["C", 0.0, 0.1667, 0.072], ["Si", 0.1667, 0.5, 0.1153], ["Si", 0.3333, 0.8333, 0.1153], ["Si", 0.1667, 1.0, 0.1153], ["Si", 0.3333, 0.3333, 0.1153], ["Si", 0.5, 0.6667, 0.1153], ["Si", 0.5, 0.1667, 0.1153], ["Si", 0.6667, 0.5, 0.1153], ["Si", 0.8333, 0.8333, 0.1153], ["Si", 0.6667, 1.0, 0.1153], ["Si", 0.8333, 0.3333, 0.1153], ["Si", 0.0, 0.6667, 0.1153], ["Si", 0.0, 0.1667, 0.1153], ["C", 0.1667, 0.6667, 0.1298], ["C", 0.3333, 0.0, 0.1298], ["C", 0.1667, 0.1667, 0.1298], ["C", 0.3333, 0.5, 0.1298], ["C", 0.5, 0.8333, 0.1298], ["C", 0.5, 0.3333, 0.1298], ["C", 0.6667, 0.6667, 0.1298], ["C", 0.8333, 0.0, 0.1298], ["C", 0.6667, 0.1667, 0.1298], ["C", 0.8333, 0.5, 0.1298], ["C", 0.0, 0.8333, 0.1298], ["C", 0.0, 0.3333, 0.1298], ["Si", 0.1667, 0.6667, 0.173], ["Si", 0.3333, 0.0, 0.173], ["Si", 0.1667, 0.1667, 0.173], ["Si", 0.3333, 0.5, 0.173], ["Si", 0.5, 0.8333, 0.173], ["Si", 0.5, 0.3333, 0.173], ["Si", 0.6667, 0.6667, 0.173], ["Si", 0.8333, 0.0, 0.173], ["Si", 0.6667, 0.1667, 0.173], ["Si", 0.8333, 0.5, 0.173], ["Si", 0.0, 0.8333, 0.173], ["Si", 0.0, 0.3333, 0.173], ["C", 1.0, 0.5, 0.1873], ["C", 0.1667, 0.8333, 0.1873], ["C", 0.0, 0.0, 0.1873], ["C", 0.1667, 0.3333, 0.1873], ["C", 0.3333, 0.6667, 0.1873], ["C", 0.3333, 0.1667, 0.1873], ["C", 0.5, 0.5, 0.1873], ["C", 0.6667, 0.8333, 0.1873], ["C", 0.5, 1.0, 0.1873], ["C", 0.6667, 0.3333, 0.1873], ["C", 0.8333, 0.6667, 0.1873], ["C", 0.8333, 0.1667, 0.1873], ["Si", 1.0, 0.5, 0.2306], ["Si", 0.1667, 0.8333, 0.2306], ["Si", 0.0, 0.0, 0.2306], ["Si", 0.1667, 0.3333, 0.2306], ["Si", 0.3333, 0.6667, 0.2306], ["Si", 0.3333, 0.1667, 0.2306], ["Si", 0.5, 0.5, 0.2306], ["Si", 0.6667, 0.8333, 0.2306], ["Si", 0.5, 1.0, 0.2306], ["Si", 0.6667, 0.3333, 0.2306], ["Si", 0.8333, 0.6667, 0.2306], ["Si", 0.8333, 0.1667, 0.2306], ["C", 0.1667, 0.6667, 0.2451], ["C", 0.3333, 0.0, 0.2451], ["C", 0.1667, 0.1667, 0.2451], ["C", 0.3333, 0.5, 0.2451], ["C", 0.5, 0.8333, 0.2451], ["C", 0.5, 0.3333, 0.2451], ["C", 0.6667, 0.6667, 0.2451], ["C", 0.8333, 0.0, 0.2451], ["C", 0.6667, 0.1667, 0.2451], ["C", 0.8333, 0.5, 0.2451], ["C", 0.0, 0.8333, 0.2451], ["C", 0.0, 0.3333, 0.2451], ["H", 0.1667, 0.6667, 0.2696], ["H", 0.3333, 0.0, 0.2696], ["H", 0.1667, 0.1667, 0.2696], ["H", 0.3333, 0.5, 0.2696], ["H", 0.5, 0.8333, 0.2696], ["H", 0.5, 0.3333, 0.2696], ["H", 0.6667, 0.6667, 0.2696], ["H", 0.8333, 0.0, 0.2696], ["H", 0.6667, 0.1667, 0.2696], ["H", 0.8333, 0.5, 0.2696], ["H", 0.0, 0.8333, 0.2696], ["H", 0.0, 0.3333, 0.2696], ["Hf", 0.3879, 0.5572, 0.7601], ["O", 0.2718, 0.1309, 0.9058], ["Hf", 0.8255, 0.3042, 0.9308], ["O", 0.3612, 0.7884, 0.8706], ["O", 0.8242, 0.6565, 0.6655], ["O", 0.1239, 0.2584, 0.8973], ["Hf", 0.7965, 0.1621, 0.7581], ["O", 0.5105, 0.7329, 0.7869], ["O", 0.5441, 0.1146, 0.8509], ["O", 0.3451, 0.242, 0.8428], ["O", 0.6954, 0.2821, 0.7669], ["O", 0.4929, 0.1529, 0.7185], ["O", 0.7608, 0.1185, 0.9065], ["O", 0.8341, 0.1625, 0.9621], ["O", 0.8556, 0.384, 0.8292], ["Hf", 0.003, 0.9816, 0.747], ["O", 0.4516, 0.1854, 0.7903], ["O", 0.3614, 0.5341, 0.8476], ["O", 0.5171, 0.645, 0.7222], ["O", 0.6751, 0.3307, 0.6644], ["Sc", 0.3692, 0.5517, 0.6894], ["O", 0.4853, 0.4761, 0.9609], ["O", 0.8502, 0.317, 0.7187], ["O", 0.9801, 0.0035, 0.9613], ["O", 0.7057, 0.0801, 0.7994], ["Sc", 0.0772, 0.0997, 0.8664], ["O", 0.8425, 0.9838, 0.7696], ["Hf", 0.3015, 0.9895, 0.936], ["O", 0.4577, 0.047, 0.9038], ["O", 0.0177, 0.1534, 0.7191], ["Hf", 0.4918, 0.4676, 0.8295], ["O", 0.6644, 0.8441, 0.8956], ["O", 0.99, 0.2995, 0.7725], ["O", 0.0768, 0.2879, 0.8402], ["O", 0.8012, 0.641, 0.9615], ["O", 0.974, 0.446, 0.8965], ["Hf", 0.8273, 0.4832, 0.8675], ["O", 0.1774, 0.0143, 0.7181], ["Sc", 0.8252, 0.9876, 0.6911], ["O", 0.7018, 0.0381, 0.7189], ["O", 0.3271, 0.6754, 0.964], ["O", 0.1792, 0.7973, 0.9081], ["O", 0.0126, 0.0319, 0.6656], ["O", 0.3527, 0.3293, 0.7259], ["O", 0.1817, 0.3436, 0.6672], ["O", 0.1391, 0.5844, 0.844], ["O", 0.8393, 0.1721, 0.666], ["O", 0.6252, 0.3976, 0.8464], ["Hf", 0.168, 0.4474, 0.8766], ["O", 0.1212, 0.9939, 0.783], ["O", 0.1801, 0.8388, 0.6648], ["Hf", 0.0433, 0.4049, 0.811], ["O", 0.7554, 0.6086, 0.8963], ["O", 0.6697, 0.4875, 0.7281], ["Hf", 0.2072, 0.1913, 0.6965], ["O", 0.3402, 0.6803, 0.6644], ["Hf", 0.2834, 0.3163, 0.9303], ["Hf", 0.0318, 0.3751, 0.6984], ["O", 0.1688, 0.974, 0.8531], ["Hf", 0.1637, 0.7878, 0.863], ["O", 0.4679, 0.0047, 0.9621], ["Hf", 0.6527, 0.4919, 0.9338], ["Hf", 0.718, 0.8908, 0.808], ["Hf", 0.2761, 0.0415, 0.8125], ["O", 0.2675, 0.5191, 0.9147], ["Hf", 0.464, 0.2207, 0.88], ["O", 0.9421, 0.9528, 0.8978], ["O", 0.5154, 0.5148, 0.6662], ["Hf", 0.3674, 0.7173, 0.8252], ["O", 0.6746, 0.8476, 0.9615], ["O", 0.5064, 0.017, 0.6657], ["O", 0.8486, 0.8329, 0.7189], ["O", 0.989, 0.4798, 0.9608], ["O", 0.3266, 0.1527, 0.6651], ["O", 0.2831, 0.8559, 0.8175], ["Sc", 0.1731, 0.6321, 0.9367], ["O", 0.2135, 0.496, 0.7227], ["Sc", 0.6495, 0.2287, 0.8129], ["Hf", 0.6948, 0.6387, 0.6997], ["O", 0.6901, 0.3434, 0.9031], ["Hf", 0.5622, 0.961, 0.8795], ["Sc", 0.3198, 0.9806, 0.6913], ["Hf", 0.6663, 0.1857, 0.6935], ["O", 0.1644, 0.8199, 0.9637], ["O", 0.6805, 0.8251, 0.6658], ["O", 0.2395, 0.5532, 0.7906], ["O", 0.9465, 0.6898, 0.8563], ["O", 0.1653, 0.3268, 0.9637], ["O", 0.8801, 0.9531, 0.8388], ["Hf", 0.5254, 0.3094, 0.7499], ["O", 0.6819, 0.339, 0.9607], ["O", 0.3166, 0.1639, 0.9624], ["O", 0.4727, 0.3952, 0.9042], ["Hf", 0.7902, 0.7859, 0.8718], ["O", 0.4672, 0.4474, 0.7832], ["Hf", 0.8199, 0.9837, 0.9325], ["O", 0.5727, 0.8789, 0.838], ["O", 0.6633, 0.6778, 0.8326], ["O", 0.016, 0.49, 0.6657]]}, "definitions": "The barrier for holes is the channel's valence edge less the insulator's, and that for electrons is the insulator's conduction edge less the channel's. By our own rule, the glass's valence edge passes over one filled level for every 20 anions, which in oxides usually puts it 0.2 to 0.7 eV under the highest, and with nitrogen can put it further. Its conduction edge passes over up to as many empty levels that are spread over fewer than ten atoms.", "run_times": ["r²SCAN and HSE06 on the channel's crystal (8 atoms): 8 s on 16 vCPUs (Intel Xeon).", "melt, quench and vibrations of the glass with PET-MAD, 6 runs (87 atoms): 2,039 to 2,196 s each on 4 vCPUs (AMD EPYC).", "r²SCAN relaxation of the glass in the DFT code, 6 runs (87 atoms): 123 to 295 s each on 16 vCPUs (AMD EPYC, Intel Xeon).", "levels of the glass in the DFT code, once with HSE06 and twice with dielectric-dependent PBE0, 6 runs (87 atoms): 292 to 955 s each on 16 vCPUs (AMD EPYC, Intel Xeon).", "melt and quench of the insulator on the channel with PET-MAD, 10 runs (267 atoms): 699 to 1,889 s each on 16 vCPUs (AMD EPYC, Intel Xeon).", "r²SCAN relaxation of the stack in the DFT code, 10 runs (363 atoms): 223 to 394 s each on 16 vCPUs (AMD EPYC, Intel Xeon)."]}